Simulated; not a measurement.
{"formula": "Sc3Ir4Si4", "space_group": "Immm", "property": "Mössbauer parameters", "of": {"nucleus": "193Ir"}, "method": {"name": "r²SCAN", "program": "dft", "known_error": "These runs use's own PAW data, which differ from the ground state's."}, "notes": ["Spin–orbit coupling is left out, which can move the gradients at and beside Ir. In our tests it moved some heavy elements' by next to nothing, and Bi's in Bi₂Se₃ by over half."], "values": {"sites": {"Ir": {"isomer_shift_mm_per_s": 0.04, "quadrupole_splitting_mm_per_s": -3.72, "Vzz_1e21_V_per_m2": -23.4, "asymmetry": 0.46, "Vzz_axis": "at 62° to its shortest bond (to Si)"}}}, "structure": {"cell": {"a": 3.869, "b": 6.923, "c": 12.854}, "sites": [["Sc", "2a", 0, 0, 0], ["Sc", "4j", 0.5, 0, 0.3756], ["Ir", "8l", 0, 0.3005, 0.3292], ["Si", "4h", 0, 0.1802, 0.5], ["Si", "4i", 0, 0, 0.2219]], "relaxed_in": "r²SCAN", "starting_structure": "a calculated one from the Alexandria database"}, "ground_state": {"method": "r²SCAN", "program": "dft", "energy_above_hull_meV_per_atom": 82, "magnetic_order": "none"}, "notes_on_the_results": {"notes": ["The parameters are for atoms at rest. Velocities are for the γ ray of 73 keV. The splitting has the sign of eQVzz, for the ground level's tabulated quadrupole moment Q of +751 mb (Stone, IAEA, INDC(NDS)-0833, 2021).", "By Löwdin's projections in the DFT code, Ir's d orbitals hold 8.11 electrons, and dxy + dx²−y² − (dxz + dyz)/2 − dz² is +0.03, with z along the axis of Vzz. These counts move charge from anions to cations, so they compare only between sites with like neighbours, and to about 0.03 electron. A positive imbalance makes Vzz more positive, but uneven p orbitals, which aren't counted, often outweigh it.", "The isomer shift is against Ir metal, from the density at the nucleus by a straight line that is fitted to the measured shifts of 7 sites. So few sites make the known error itself unsure, and five of them are complex ions, which we calculated in salts of our own choice."]}, "run_times": {"this_property": ["r²SCAN single point with electric field gradients (11 atoms, 1,080 k-points): 2.1 min on 4 vCPUs (Intel Xeon).", "r²SCAN single point with electric field gradients on a coarser k-mesh as a check (11 atoms, 540 k-points): 24 s on 4 vCPUs (Intel Xeon).", "r²SCAN single point (11 atoms, 540 k-points): 23 s on 4 vCPUs (AMD EPYC).", "Together these used 11 vCPU-minutes."]}}